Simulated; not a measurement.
{"material": "amorphous InGaZnO₄", "defect": "Al in place of In", "method": "These results are calculated by density functional theory, in the hybrid HSE06 unless a key names another functional. The film is modelled by 6 periodic cells, with no surface, which were chosen from 8 for a low energy and a wide gap. First the learned potential PET-MAD-S 1.6 quenched them from the melt at about 60 K/ps, with springs to keep hot anions from pairing. r²SCAN then aged each by keeping whichever of over 100 local disturbances lowered it, and r²SCAN+rVV10 relaxed it to zero stress. Plain r²SCAN then relaxed its atoms once more. Each site is a random In atom of a cell. The film only relaxes about the defect, and isn't melted or annealed with it, so an impurity that was there during growth may be bonded otherwise. Our plane-wave PAW DFT code relaxed each charge at fixed volume and spin, first in r²SCAN (500 eV) from distorted starts and from the neighbouring charges' structures, and then in HSE06 (450 eV) from the best of those, at the k-point (¼, ¼, ¼), with Γ too for the band edges. Spin–orbit coupling and zero-point motion are left out. Charged cells have Kumagai and Oba's correction, and vertical levels that of Gake et al., both in our own code, with the film's dielectric constants from perturbation theory in r²SCAN, at Γ in one to three of its cells.", "known_error": "In our tests, mostly on vacancies, H and main-group guests in oxides and nitrides, a site's thermodynamic level in HSE06 moved by 0.05 eV in VASP at the same structures (root mean square), by 0.2 in a cell four times as large, and by 0.2 with 60% more starts, which moved a mean of six sites by 0.1. Most hardly moved, and a few by 1 eV or more. Those starts moved HSE06's vertical levels by 0.4 eV, and formation energies in both HSE06 and r²SCAN by 0.2, apart from two sites in Si₃N₄. Where we compared them, HSE06's gaps of such cells lay from about 1.5 eV under measured ones (SiO₂ and AlN) to about 1 over (Nb₂O₅), so whether a level near an edge is in a real film's gap isn't settled.", "check_against_measurements": "In HSE06, eleven vertical levels in amorphous oxides were 0.9 eV from measured absorption, photoemission and detrapping energies (root mean square), which misses our bar of 0.6, though an absorption also has the attraction that these leave out. The error in a change was 1.2 eV, against 2.1 for predicting none. HSE06's thermodynamic levels in two silicate glasses failed against redox potentials in melts: under 80% of pairs were in order, and changes were worse than predicting none. A melt compensates each charge and these cells don't, and the errors follow the defect's charge, by about 1 eV for each unit.", "definitions": "A level is the Fermi level at which two relaxed charges are equal in energy, whatever barrier lies between them. A vertical level keeps the atoms of its first charge, and has no attraction between electron and hole. Each method's edges are its own highest filled and lowest empty levels of the same cell with nothing added. They can be tail states, and they and the film's own traps can lie on the miscoordinated atoms that a fast quench leaves. U is the level at which a charge gains an electron less that at which it loses one. It is given only at sites where every carrier is on or beside the defect, and the spin on the Al changes in both steps with no bond between anions made or broken, so its mean needn't be the difference of the mean levels. A carrier counts as spread if under about half of it lies in a sphere of 15 atoms' volume. So small a cell can't hold a shallow, hydrogen-like state. A state with no unpaired electron is spin-restricted. Each method has its own state of each charge, which is the lowest that it found, except that one with a spread carrier has to be 0.7 eV lower to count, and one with a carrier trapped elsewhere 0.5 eV. Charges that weren't tried can be lower, as the film itself can trap further carriers. A bond is any contact within 0.45 Å of the covalent radii's sum that no third atom bridges at over 80°. Formation energies have the Fermi level at the method's own valence edge, and exchange atoms with fcc Al and tetragonal In. They leave out what the glass itself gained, where undoing the defect shows a gain. If the Al held all the change, its formal valence would be the charge plus 3.", "charges_tried": ["+1", "0", "−1"], "sites": 6, "levels": [{"charges": "+1/0", "above_valence_edge_in_hse06_ev": {"mean": 0.58, "standard_deviation": 0.33, "sites": 6}, "below_conduction_edge_in_hse06_ev": {"mean": 2.11, "standard_deviation": 0.32, "sites": 6}, "above_valence_edge_by_site_in_hse06_ev": [1.07, 0.21, 0.67, 0.22, 0.59, 0.74], "above_valence_edge_where_all_carriers_are_on_or_beside_the_defect_in_hse06_ev": {"mean": 0.21, "standard_deviation": 0.01, "sites": 2}, "above_valence_edge_in_r2scan_ev": {"mean": 0.0, "standard_deviation": 0.15, "sites": 6}, "notes_on_hse06": ["At 4 of the 6 sites a carrier lies mainly on the film's atoms beyond the defect's first neighbours at charge +1, in a trap that the film has anyway or that the defect made.", "At 2 of the 6 sites the spin changes on the atoms beside the Al, and hardly on the Al itself."]}, {"charges": "0/−1", "above_valence_edge_in_hse06_ev": null, "below_conduction_edge_in_hse06_ev": null, "above_valence_edge_by_site_in_hse06_ev": [null, null, null, null, null, null], "notes_on_hse06": ["At all 6 sites there is no value, as a carrier is spread over the cell at charge −1."]}], "vertical_levels": [{"from_charge": "+1", "to_charge": "0", "above_valence_edge_in_hse06_ev": {"mean": 1.64, "standard_deviation": 0.37, "sites": 2}, "below_conduction_edge_in_hse06_ev": {"mean": 1.06, "standard_deviation": 0.49, "sites": 2}, "above_valence_edge_by_site_in_hse06_ev": [null, 1.9, null, 1.38, null, null], "notes_on_hse06": ["At 4 of the 6 sites there is no value, as a carrier lay away from the defect, the orbital nearest the gap wasn't the defect's, the changed state wasn't found on it, or a calculation failed. The mean leaves such sites out."]}], "states_in_hse06": [{"charge": "+1", "sites_by_where_its_carriers_lie": {"some trapped elsewhere in the film": 4, "on or beside the defect": 2}, "sites_where_it_is_the_lowest_of_the_charges_tried_somewhere_in_the_gap": 6, "sites_by_unpaired_electrons": {"1": 6}, "sites_by_element_with_most_spin": {"O": 6}, "the_guests_spin_and_bonds_are_of": "the 2 of these sites with no carrier elsewhere", "spin_on_the_added_Al_where_the_state_has_unpaired_electrons": {"mean": -0.01, "standard_deviation": 0.0, "sites": 2}, "bonds_of_the_added_Al": {"O": {"mean_number": 5.5, "mean_length_angstrom": 1.91}}, "formation_energy_in_r2scan_ev": {"mean": -3.35, "standard_deviation": 0.22, "sites": 6}}, {"charge": "0", "sites_where_it_is_the_lowest_of_the_charges_tried_somewhere_in_the_gap": 6, "sites_by_unpaired_electrons": {"0": 6}, "bonds_of_the_added_Al": {"O": {"mean_number": 5.0, "mean_length_angstrom": 1.89}}, "formation_energy_in_r2scan_ev": {"mean": -3.36, "standard_deviation": 0.24, "sites": 6}}, {"charge": "−1", "sites_by_where_its_carriers_lie": {"some spread over the cell": 6}, "sites_where_it_is_the_lowest_of_the_charges_tried_somewhere_in_the_gap": 0}], "film": {"cells": 6, "atoms_in_a_cell": {"Ga": 15, "In": 15, "O": 60, "Zn": 15}, "atoms_of_all_its_cells_by_number_of_bonds_in_r2scan": {"Ga": {"4": 48, "5": 37, "6": 5}, "In": {"5": 43, "6": 47}, "O": {"2": 1, "3": 147, "4": 210, "5": 2}, "Zn": {"3": 1, "4": 60, "5": 28, "6": 1}}, "density_in_r2scan_rvv10_g_per_cm3": 6.09, "static_dielectric_constant_in_r2scan": 12.78, "electronic_dielectric_constant_in_r2scan": 4.14, "gap_in_hse06_ev": 2.69, "gap_in_r2scan_ev": 1.5, "cells_found_to_trap_one_hole_stably_with_nothing_added_in_hse06": "6 of 6", "level_of_that_hole_above_valence_edge_in_hse06_ev": {"mean": 0.62, "standard_deviation": 0.11, "sites": 6}, "cells_found_to_trap_one_electron_stably_with_nothing_added_in_hse06": "0 of 6"}, "run_times": ["a batch of r²SCAN relaxations in our DFT code, 75 runs (105 atoms): 16 to 1,195 s each on 16 vCPUs (AMD EPYC).", "a batch of r²SCAN single points in our DFT code, 6 runs (105 atoms): 10 to 14 s each on 16 vCPUs (AMD EPYC).", "a batch of HSE06 relaxations in our DFT code, 35 runs (105 atoms): 88 to 3,128 s each on 16 vCPUs (AMD EPYC).", "a batch of HSE06 single points in our DFT code, 8 runs (105 atoms): 35 to 131 s each on 16 vCPUs (AMD EPYC)."]}